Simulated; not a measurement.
{"formula": "RbLiGeBr4", "space_group": "P2_1/m", "property": "refractive index and optical absorption", "method": {"name": "r²SCAN+rVV10 by independent particles, moved to HSE06's gap, without excitons, local fields, phonons or spin–orbit coupling", "program": "dft", "known_error": "In our tests on 54 crystals with direct gaps over 1.2 eV, it missed the refractive index measured below the gap by 3% on average, while Abbe numbers were about a quarter too high, and absorption near the edge was often only half the measured."}, "notes": ["The onsets share the error of HSE06's gap. In our tests on 31 oxides and halides of Zn, Cd, Ga, In, Ge, Sn or Sb, HSE06's gap was nearly always narrower than the measured one, by 0.55 eV on average.", "Coordinates of k are in the reciprocal axes of the conventional cell.", "The remaining notes are on the crystal's structure and ground state.", "The gap of a halide in r²SCAN+rVV10 is typically 25 to 35% too narrow, by our tests."], "values": {"refractive_index_at_long_wavelengths": 1.92, "electronic_permittivity": 3.69, "refractive_index_at_589_nm": 1.99, "refractive_index_at_589_nm_by_polarisation": {"nearly perpendicular to the ab plane": 1.94, "along b": 1.97, "at 7° from a": 2.07}, "birefringence_at_long_wavelengths": 0.096, "birefringence_at_589_nm": 0.134, "abbe_number": 16, "onset_of_direct_absorption_at_1_per_μm_eV": 3.52, "onset_above_band_gap_eV": 0.0, "onset_of_direct_absorption_at_10_per_μm_eV": 3.98, "direct_absorption_at_589_nm_per_μm": 0, "efficiency_of_an_ideal_solar_cell_0.5_μm_thick_by_direct_absorption_percent": 1.2}, "structure": {"cell": {"a": 5.942, "b": 7.341, "c": 9.991, "beta": 100.7}, "sites": [["Rb", "2e", 0.2285, 0.25, 0.4186], ["Li", "2e", 0.068, 0.25, 0.805], ["Ge", "2e", 0.6573, 0.25, 0.0558], ["Br", "2e", 0.0895, 0.25, 0.0621], ["Br", "2e", 0.7834, 0.25, 0.5986], ["Br", "4f", 0.3423, 0.5075, 0.7688]], "relaxed_in": "r²SCAN+rVV10", "starting_structure": "a calculated one from the Alexandria database"}, "ground_state": {"method": "r²SCAN+rVV10", "program": "dft", "energy_above_hull_meV_per_atom": 50, "magnetic_order": "none"}, "notes_on_the_results": {"notes": ["Every transition is moved up by 0.53 eV, which makes the least direct gap 3.51 eV, as in HSE06. That is also its band gap.", "The transition across r²SCAN+rVV10's least direct gap, at the zone-boundary point k = (0.5, 0, −0.5), is allowed: its Kane energy 2|p|²/m is 1.43 eV, as a mean over polarisations.", "Some polarisation reaches 1 per μm at 3.51 eV, and at 4.14 eV all of them do, a spread of 0.62 eV. The first polarisation lies at 3° from a and the last at 4° from c, 86° apart.", "Up to 11 eV, the mean ε₂, smoothed by 0.1 eV, has peaks of 3.7 at 5.1 eV, 3.0 at 6.7 eV and 4.0 at 8.5 eV."]}, "run_times": {"this_property": ["HSE06 single point with band energies (14 atoms, 24 k-points, bands at 4 k-points): 21 s on 16 vCPUs (Intel Xeon).", "r²SCAN+rVV10 single point with independent-particle optics (14 atoms, 40 k-points, 129 bands, k·p interpolation between the k-points): 56 s on 4 vCPUs (Intel Xeon).", "r²SCAN+rVV10 single point with independent-particle optics (14 atoms, 40 k-points, 1 k-point for the optics, 32 empty bands): 31 s on 4 vCPUs (Intel Xeon).", "Together these used 11 vCPU-minutes."]}}